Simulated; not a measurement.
{"formula": "Ca3SnO", "space_group": "Pm-3m", "property": "point defect", "of": {"defect": "La on Ca's site"}, "method": {"name": "HSE06 supercell at one k-point, with the atoms held where r²SCAN left them after a search in PBEsol, and corrected for its size", "program": "VASP 6.6.1, with our DFT code for the band gap and the permittivities, and pydefect 0.10.1 for the correction", "known_error": "Twenty donors' levels were 0.13 eV from measured ones on average, but the eight deeper than 0.1 eV were 0.3 off and the worst 1.2."}, "notes": ["A shallow level's depth isn't the hybrid's own, since the model takes its mass and permittivity from the study in r²SCAN.", "The values leave out spin–orbit coupling.", "The remaining notes are on the crystal's structure and ground state.", "With spin–orbit coupling a gap in r²SCAN is usually too narrow, so it needn't be nearer the real one than the gap without."], "caution": "Some of these results are doubtful; see the notes after them.", "structure": {"cell": {"a": 4.817}, "sites": [["Ca", "3c", 0, 0.5, 0.5], ["Sn", "1a", 0, 0, 0], ["O", "1b", 0.5, 0.5, 0.5]], "relaxed_in": "r²SCAN", "starting_structure": "a measured one from the Crystallography Open Database"}, "values": {"host_band_gap_eV": 0.37, "stable_charges": [1, 0], "transition_levels": [{"charges": "+1/0", "above_valence_band_eV": 0.37, "below_conduction_band_eV": 0.0, "kind": "shallow donor"}]}, "ground_state": {"method": "r²SCAN", "program": "our DFT code", "energy_above_hull_meV_per_atom": 0, "magnetic_order": "none"}, "notes_on_the_results": {"notes": ["Charges from +1 to −1 were calculated, in a supercell of 50 atoms whose images lie 10.8 Å apart. There, at one mean-value k-point, away from Γ, VASP relaxed seven defect structures with PBEsol, and then, with r²SCAN, the best at each charge that the defect held. A relaxation stops, often at its first step in the second functional, once it is predicted to gain under 4 meV more in the first or 8 meV in the second, and that gain is counted. One that runs out of steps may have up to 50 meV left. The size correction (after Kumagai and Oba) uses a static permittivity of 26, from our DFT code's perturbation theory with r²SCAN. That functional gives this crystal a direct gap of only 0.14 eV, so the permittivity is a rough one, from a coarse k-mesh that avoids the points of high symmetry.", "VASP then ran HSE06 on two of the defect's structures and on the perfect cell, with the atoms held. Those are the states that were stable in r²SCAN or might become so, and the hybrid hasn't tested any other charge. The valence-band top is the perfect cell's highest level, moved by r²SCAN's step from its k-point to the true top, and the gap of 0.4 eV is HSE06's by our DFT code.", "As the Fermi level rises through the gap, the defect's charge goes from +1 to 0. (+1/0) is shallow: no deeper state of its electron was found, and a hydrogen-like model with a calculated band mass of 0.14 free-electron masses binds it by under 0.01 eV. No negative state was found to be stable in the gap.", "Counting from the valence-band top, the study from r²SCAN's energies, in the same gap, has (+1/0) shallow, under 0.01 eV from the conduction-band bottom by a hydrogen-like model.", "At a charge of +1, it has 2 O at 2.43 Å and 4 Sn at 3.39 Å, where Ca had 2 O at 2.41 Å and 4 Sn at 3.41 Å.", "Where La has a partly filled d or f shell, its levels are less sure, since its structures and spins are r²SCAN's, and a hybrid too can misplace such a shell. At a charge of −1 the extra electrons spread widely from each of the search's usual starting structures that settled in PBEsol, whose conduction band lies too low. So three distorted starting structures were relaxed again at a k-point where that band lies 0.33 eV higher. None gave a settled structure with those electrons localised in the gap. A DX centre isn't ruled out.", "With so narrow a gap in r²SCAN the bands are far from parabolic, so the band mass is rough, and so is a shallow level's depth. Only the nearest neighbours are listed, so longer bonds may be left out.", "The remaining notes are on the crystal's structure and ground state.", "In r²SCAN, a gap as narrow as this crystal's is often half the real one, or less."]}, "run_times": {"this_property": ["Our DFT code, HSE06 single point (5 atoms, 128 k-points): 9 s on 16 vCPUs (AMD EPYC).", "Our DFT code, HSE06 single point with band energies, 4 runs (5 atoms, 128 k-points, bands at 2 k-points): 16 to 19 s each on 16 vCPUs (AMD EPYC), summing to 69 s.", "Our DFT code, r²SCAN single point with band energies (5 atoms, 256 k-points, bands at 4 k-points): 5 s on 4 vCPUs (AMD EPYC).", "Our DFT code, r²SCAN DFPT permittivity and Born charges with their ground state (5 atoms, 5×5×5 k-mesh): 31 s on 4 vCPUs (AMD EPYC).", "Our DFT code, r²SCAN DFPT Γ-point phonons with their ground state (5 atoms, 5×5×5 k-mesh): 1.7 min on 4 vCPUs (AMD EPYC).", "pydefect, finite-size charge corrections, 7 runs: 2 s each on 4 vCPUs, summing to 14 s.", "Its runs, timed or not, include those on the perfect crystal, and the semilocal search for the defect's structures."]}}